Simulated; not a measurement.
{"formula": "NiMnSc2O6", "space_group": "P2_1/c", "property": "infrared spectrum", "method": {"name": "r²SCAN+U (U = 2.4 eV on Ni and 1.7 eV on Mn), from the harmonic vibrations at Γ and the Born charges, with those charges from Berry phases, and with the electronic permittivity in HSE06", "program": "dft", "known_error": "In our tests of r²SCAN on 200 measured infrared and Raman lines of 41 crystals, half of the frequencies were within 1.6% and nine in ten within 7%, soft ones worst, but no intensity was compared with a measurement; none of those tests was on a magnet."}, "notes": ["By symmetry, the optical modes are 12Ag + 12Bg, seen in Raman spectra alone; and 17Au + 16Bu, seen in infrared spectra alone.", "The lines are at their harmonic, transverse frequencies. Stability away from Γ wasn't calculated. Intensities are areas, averaged over directions and for a mole of the formula as it's written. A relative one has the largest as 100, and is null where symmetry forbids the line. Brackets give the direction of the field that is absorbed. Only the main shares of the kinetic energy are given. A line with no motion named may still stretch bonds.", "The remaining notes are on the crystal's structure and ground state.", "In our tests on oxides, the gap in r²SCAN with a U missed measured ones by 0.5 eV on average, and was about as often too wide as too narrow.", "r²SCAN+U can choose the wrong magnetic order, or give one to a crystal that really has none."], "caution": "Some of these results are doubtful; see the notes after them.", "values": {"infrared_active_lines": 33, "strongest_line_cm-1": 456, "its_intensity_km_per_mol": 1487, "total_intensity_km_per_mol": 9997, "highest_polar_longitudinal_frequency_cm-1": 760, "lines": [{"frequency_cm-1": 93, "symmetry": "Au (∥ b)", "relative_intensity": 0, "raman_active": false, "kinetic_energy": "O 47%, Sc 29%, Mn 15%"}, {"frequency_cm-1": 145, "symmetry": "Bg", "relative_intensity": null, "raman_active": true, "kinetic_energy": "O 58%, Sc 42%"}, {"frequency_cm-1": 151, "symmetry": "Bu (⊥ b)", "relative_intensity": 21, "raman_active": false, "kinetic_energy": "O 53%, Ni 19%, Mn 17%"}, {"frequency_cm-1": 159, "symmetry": "Ag", "relative_intensity": null, "raman_active": true, "kinetic_energy": "Sc 65%, O 35%"}, {"frequency_cm-1": 177, "symmetry": "Au (∥ b)", "relative_intensity": 1, "raman_active": false, "kinetic_energy": "Ni 51%, Sc 32%"}, {"frequency_cm-1": 200, "symmetry": "Au (∥ b)", "relative_intensity": 3, "raman_active": false, "kinetic_energy": "Sc 48%, Ni 33%"}, {"frequency_cm-1": 203, "symmetry": "Bg", "relative_intensity": null, "raman_active": true, "kinetic_energy": "Sc 79%, O 21%"}, {"frequency_cm-1": 206, "symmetry": "Bu (⊥ b)", "relative_intensity": 6, "raman_active": false, "kinetic_energy": "Ni 44%, Sc 36%"}, {"frequency_cm-1": 208, "symmetry": "Ag", "relative_intensity": null, "raman_active": true, "kinetic_energy": "Sc 90%"}, {"frequency_cm-1": 211, "symmetry": "Bu (⊥ b)", "relative_intensity": 18, "raman_active": false, "kinetic_energy": "Sc 42%, Ni 32%"}, {"frequency_cm-1": 216, "symmetry": "Au (∥ b)", "relative_intensity": 0, "raman_active": false, "kinetic_energy": "Ni 59%, Sc 25%"}, {"frequency_cm-1": 218, "symmetry": "Ag", "relative_intensity": null, "raman_active": true, "kinetic_energy": "O 57%, Sc 43%"}, {"frequency_cm-1": 230, "symmetry": "Bu (⊥ b)", "relative_intensity": 37, "raman_active": false, "kinetic_energy": "Sc 53%, Ni 32%"}, {"frequency_cm-1": 259, "symmetry": "Au (∥ b)", "relative_intensity": 8, "raman_active": false, "kinetic_energy": "Sc 44%, O 29%, Ni 19%"}, {"frequency_cm-1": 264, "symmetry": "Bu (⊥ b)", "relative_intensity": 30, "raman_active": false, "kinetic_energy": "Ni 38%, Mn 28%, O 24%"}, {"frequency_cm-1": 267, "symmetry": "Au (∥ b)", "relative_intensity": 16, "raman_active": false, "kinetic_energy": "O 46%, Mn 20%, Sc 18%"}, {"frequency_cm-1": 277, "symmetry": "Au (∥ b)", "relative_intensity": 0, "raman_active": false, "kinetic_energy": "O 36%, Mn 35%, Ni 23%"}, {"frequency_cm-1": 292, "symmetry": "Bu (⊥ b)", "relative_intensity": 36, "raman_active": false, "kinetic_energy": "Ni 52%, O 36%"}, {"frequency_cm-1": 304, "symmetry": "Bg", "relative_intensity": null, "raman_active": true, "kinetic_energy": "O 61%, Sc 39%"}, {"frequency_cm-1": 312, "symmetry": "Bg", "relative_intensity": null, "raman_active": true, "kinetic_energy": "Sc 75%, O 25%"}, {"frequency_cm-1": 315, "symmetry": "Au (∥ b)", "relative_intensity": 34, "raman_active": false, "kinetic_energy": "Ni 38%, O 30%, Mn 27%"}, {"frequency_cm-1": 329, "symmetry": "Ag", "relative_intensity": null, "raman_active": true, "kinetic_energy": "O 72%, Sc 28%"}, {"frequency_cm-1": 339, "symmetry": "Bu (⊥ b)", "relative_intensity": 0, "raman_active": false, "kinetic_energy": "Mn 31%, Sc 27%, O 23%"}, {"frequency_cm-1": 341, "symmetry": "Ag", "relative_intensity": null, "raman_active": true, "kinetic_energy": "Sc 54%, O 46%"}, {"frequency_cm-1": 356, "symmetry": "Au (∥ b)", "relative_intensity": 11, "raman_active": false, "kinetic_energy": "O 70%, Sc 20%"}, {"frequency_cm-1": 365, "symmetry": "Bg", "relative_intensity": null, "raman_active": true, "kinetic_energy": "O 80%, Sc 20%"}, {"frequency_cm-1": 367, "symmetry": "Ag", "relative_intensity": null, "raman_active": true, "kinetic_energy": "O 89%"}, {"frequency_cm-1": 373, "symmetry": "Bg", "relative_intensity": null, "raman_active": true, "kinetic_energy": "O 84%, Sc 16%"}, {"frequency_cm-1": 382, "symmetry": "Bu (⊥ b)", "relative_intensity": 0, "raman_active": false, "kinetic_energy": "O 57%, Mn 26%"}, {"frequency_cm-1": 388, "symmetry": "Au (∥ b)", "relative_intensity": 5, "raman_active": false, "kinetic_energy": "O 52%, Sc 20%, Mn 18%"}, {"frequency_cm-1": 411, "symmetry": "Au (∥ b)", "relative_intensity": 14, "raman_active": false, "kinetic_energy": "O 50%, Mn 35%"}, {"frequency_cm-1": 423, "symmetry": "Bu (⊥ b)", "relative_intensity": 9, "raman_active": false, "kinetic_energy": "O 67%, Mn 21%"}, {"frequency_cm-1": 438, "symmetry": "Bu (⊥ b)", "relative_intensity": 11, "raman_active": false, "kinetic_energy": "O 40%, Mn 29%, Sc 19%"}, {"frequency_cm-1": 454, "symmetry": "Bg", "relative_intensity": null, "raman_active": true, "kinetic_energy": "O 88%"}, {"frequency_cm-1": 456, "symmetry": "Bu (⊥ b)", "relative_intensity": 100, "raman_active": false, "kinetic_energy": "O 68%, Mn 26%"}, {"frequency_cm-1": 461, "symmetry": "Au (∥ b)", "relative_intensity": 17, "raman_active": false, "kinetic_energy": "O 67%, Mn 23%"}, {"frequency_cm-1": 471, "symmetry": "Ag", "relative_intensity": null, "raman_active": true, "kinetic_energy": "O 97%"}, {"frequency_cm-1": 481, "symmetry": "Ag", "relative_intensity": null, "raman_active": true, "kinetic_energy": "O 97%"}, {"frequency_cm-1": 497, "symmetry": "Bu (⊥ b)", "relative_intensity": 77, "raman_active": false, "kinetic_energy": "O 78%", "motion": "stretches Ni–O"}, {"frequency_cm-1": 498, "symmetry": "Au (∥ b)", "relative_intensity": 35, "raman_active": false, "kinetic_energy": "O 87%", "motion": "stretches Ni–O and Mn–O"}, {"frequency_cm-1": 505, "symmetry": "Ag", "relative_intensity": null, "raman_active": true, "kinetic_energy": "O 98%"}, {"frequency_cm-1": 514, "symmetry": "Bg", "relative_intensity": null, "raman_active": true, "kinetic_energy": "O 98%", "motion": "stretches Ni–O"}, {"frequency_cm-1": 517, "symmetry": "Au (∥ b)", "relative_intensity": 39, "raman_active": false, "kinetic_energy": "O 83%"}, {"frequency_cm-1": 538, "symmetry": "Ag", "relative_intensity": null, "raman_active": true, "kinetic_energy": "O 100%", "motion": "stretches Mn–O"}, {"frequency_cm-1": 540, "symmetry": "Bu (⊥ b)", "relative_intensity": 41, "raman_active": false, "kinetic_energy": "O 90%", "motion": "stretches Mn–O"}, {"frequency_cm-1": 553, "symmetry": "Bg", "relative_intensity": null, "raman_active": true, "kinetic_energy": "O 98%"}, {"frequency_cm-1": 565, "symmetry": "Bu (⊥ b)", "relative_intensity": 2, "raman_active": false, "kinetic_energy": "O 82%, Mn 16%", "motion": "stretches Mn–O"}, {"frequency_cm-1": 567, "symmetry": "Ag", "relative_intensity": null, "raman_active": true, "kinetic_energy": "O 100%", "motion": "stretches Mn–O and Ni–O"}, {"frequency_cm-1": 571, "symmetry": "Au (∥ b)", "relative_intensity": 20, "raman_active": false, "kinetic_energy": "O 89%", "motion": "stretches Mn–O"}, {"frequency_cm-1": 585, "symmetry": "Bu (⊥ b)", "relative_intensity": 3, "raman_active": false, "kinetic_energy": "O 97%"}, {"frequency_cm-1": 596, "symmetry": "Bg", "relative_intensity": null, "raman_active": true, "kinetic_energy": "O 99%"}, {"frequency_cm-1": 600, "symmetry": "Au (∥ b)", "relative_intensity": 42, "raman_active": false, "kinetic_energy": "O 79%, Mn 16%", "motion": "stretches Mn–O and Ni–O"}, {"frequency_cm-1": 617, "symmetry": "Bg", "relative_intensity": null, "raman_active": true, "kinetic_energy": "O 91%", "motion": "stretches Ni–O and Mn–O"}, {"frequency_cm-1": 631, "symmetry": "Au (∥ b)", "relative_intensity": 0, "raman_active": false, "kinetic_energy": "O 81%, Mn 19%", "motion": "stretches Mn–O"}, {"frequency_cm-1": 633, "symmetry": "Bu (⊥ b)", "relative_intensity": 33, "raman_active": false, "kinetic_energy": "O 85%", "motion": "stretches Mn–O and Ni–O"}, {"frequency_cm-1": 666, "symmetry": "Ag", "relative_intensity": null, "raman_active": true, "kinetic_energy": "O 100%", "motion": "stretches Mn–O and Ni–O"}, {"frequency_cm-1": 672, "symmetry": "Bg", "relative_intensity": null, "raman_active": true, "kinetic_energy": "O 98%", "motion": "stretches Mn–O"}]}, "structure": {"cell": {"a": 4.997, "b": 5.346, "c": 8.85, "beta": 123.5}, "sites": [["Ni", "2a", 0, 0, 0], ["Mn", "2d", 0.5, 0, 0.5], ["Sc", "4e", 0.2184, 0.0749, 0.7458], ["O", "4e", 0.1305, 0.1824, 0.4359], ["O", "4e", 0.2486, 0.7024, 0.4241], ["O", "4e", 0.3997, 0.0597, 0.2608]], "relaxed_in": "r²SCAN+U (U = 2.4 eV on Ni and 1.7 eV on Mn)", "starting_structure": "a calculated one from the Materials Project"}, "ground_state": {"method": "r²SCAN+U", "program": "dft", "energy_above_hull_meV_per_atom": 22, "magnetic_order": "ferromagnetic"}, "notes_on_the_results": {"notes": ["The field's k-mesh was a little too coarse. So HSE06's response is corrected by half of the change that PBEsol+U shows from that mesh to a converged one, since HSE06's electronic permittivity changed by about that share in our tests. Uncorrected, the mean electronic permittivity is 5.49. In our tests HSE06's electronic permittivity was 5% below the measured one in MnO, and 7 to 25% below PBEsol+U's in four oxides.", "The Born charges, as means over directions and each element's atoms, are 2.19 for Ni, 4.08 for Mn, 3.98 for Sc and −2.37 for O."]}, "run_times": {"this_property": ["r²SCAN+U finite-difference Γ-point phonons with their ground state (20 atoms, 72 k-points, spin-polarised): 15 min on 16 vCPUs (AMD EPYC).", "r²SCAN+U single point with Berry-phase polarisation, 31 runs (20 atoms, 144 k-points, spin-polarised): 68 s to 3.4 min each on 16 vCPUs, summing to 61 min.", "HSE06 single point (20 atoms, 24 k-points, spin-polarised): 43 s on 16 vCPUs (AMD EPYC).", "HSE06 DFPT permittivity and Born charges with their ground state (20 atoms, 24 k-points, spin-polarised): 18 min on 16 vCPUs (AMD EPYC).", "PBEsol+U single point (20 atoms, 60 k-points, spin-polarised): 17 s on 4 vCPUs (AMD EPYC).", "PBEsol+U single point (20 atoms, 200 k-points, spin-polarised): 14 s on 16 vCPUs (AMD EPYC).", "PBEsol+U single point with band energies, 3 runs (20 atoms, 200 k-points, spin-polarised): from 17 s (bands at 127 k-points) to 22 s (bands at 44 k-points) on 16 vCPUs, summing to 58 s.", "PBEsol+U DFPT permittivity and Born charges with their ground state, 2 runs (20 atoms, spin-polarised): 80 s (24 k-points) and 5.0 min (72 k-points, 384-point k-mesh for the field's response in a reduced basis) on 16 vCPUs (AMD EPYC).", "Together these used 27 vCPU-hours."]}}